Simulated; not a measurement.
{"formula": "Sc2ZrIr3", "space_group": "P4/mmm", "property": "Bader charges", "method": {"name": "r²SCAN, with Bader's analysis of the density", "program": "our DFT code", "known_error": "In our tests on over 100 crystals, our DFT code's and VASP's mean charges of an element differed by 0.01 e in the median, and by about 0.3 e at most, in perchlorates, where our DFT code's match a calculation with all the electrons."}, "notes": ["A Bader charge is not an oxidation state: in a salt it's usually smaller, and in an alloy it also counts how the atoms share the space.", "Our own script averages the atoms' charges, and gives any maximum of the density on a bond between two like atoms of a non-metal or metalloid to those atoms.", "Electrons between the atoms, as in an electride, count as an atom's unless the density has a maximum there.", "The values leave out spin–orbit coupling."], "structure": {"cell": {"a": 3.152, "c": 10.273}, "sites": [["Sc", "2g", 0, 0, 0.3385], ["Zr", "1a", 0, 0, 0], ["Ir", "1d", 0.5, 0.5, 0.5], ["Ir", "2h", 0.5, 0.5, 0.1697]], "relaxed_in": "r²SCAN", "starting_structure": "a calculated one from the Alexandria database"}, "values": {"mean_charges_e": {"Sc": 1.63, "Zr": 1.74, "Ir": -1.67}, "mean_basin_volumes_Å3": {"Sc": 9.6, "Zr": 12.3, "Ir": 23.6}}, "ground_state": {"method": "r²SCAN", "program": "our DFT code", "energy_above_hull_meV_per_atom": 32, "magnetic_order": "none"}, "run_times": {"this_property": ["Our DFT code, r²SCAN single point with Bader charges (6 atoms, 864 k-points): 16 s on 4 vCPUs (AMD EPYC)."]}}